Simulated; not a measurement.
{"material": "amorphous Hf₇₄Si₁₉Al₇ oxide", "nominal_atomic_percent": {"Al": 2.36, "Hf": 24.96, "O": 66.27, "Si": 6.41}, "how_its_cells_were_made": "The learned potential PET-MAD-S 1.6 cooled 6 melts of about 100 atoms (starting temperature 4100 to 4500 K) at 89 to 98 K/ps, with its pressure corrected to DFT's, to 45% of their starting temperature, and then to 300 K in a few ps. VASP, in r²SCAN+rVV10 without spin, then relaxed each glass's atoms and volume at 0 K. Springs kept the hot anions from pairing. So fast a quench leaves more disorder than a real glass has, and the composition may really crystallise or unmix.", "cells": 6, "density": {"method": "The volume that VASP's r²SCAN+rVV10 gave after the learned potential's quench.", "known_error": "It was 4% from the measured density (root mean square) in 45 oxide glasses and dense films.", "g_per_cm3": 7.47}, "thermal_conductivity": {"method": "Calculated by the harmonic theory of Allen and Feldman, in r²SCAN+rVV10 without spin, by our plane-wave PAW DFT code. That relaxed each cell's atoms again at its volume, to 0.003 eV/Å, and found its force constants by perturbation theory, at 500 eV and Γ. They were interpolated to 4×4×4 wavevectors, with the long-ranged forces of the Born charges. A mode's diffusivity sums its couplings to the others by the heat flux, and we gave that sum's delta function a Gaussian's standard deviation of 1.2 to 1.3 meV, which is four spacings of the lower half of the modes. The modes have Bose–Einstein statistics, and the structure is frozen at every temperature. Anharmonicity, the long free paths of sound waves, any electrons' heat and a film's interfaces are left out.", "known_error": "It usually reads low, and it failed its check on films. For about 55 bulk oxide glasses at room temperature, it gave a median 0.8 of the measured value, and 0.65 to 1.1 for eight in ten. About a quarter of those were measured as diffusivities, which we multiplied by our own heat capacities. For 19 oxide and nitride films the median was 0.8 too, but that range was 0.5 to 1.6, and it predicted the changes between one laboratory's films no better than assuming none. In–Zn and In–Ga–Zn oxides read 0.45 to 0.75, and no oxide of Hf or Zr could be checked. Other temperatures are nearly unchecked, and the cold values can be much lower still, as Si₃N₄'s was at 100 K.", "numerical_tests": "In tests on three to fourteen oxide cells each, other k-points, a higher cutoff or HSE06 moved the value at 300 K by under 2%. Twice the atoms moved Al₂O₃'s by 2%, and SiO₂'s by −1 ± 8%. VASP's force constants, with our own sum, agreed within 3% in two cells.", "cautions": ["Some of these results are doubtful; see the notes after them."], "at_300_k_w_per_m_k": 0.706, "its_standard_error_over_the_cells": 0.02, "by_cell_at_300_k_w_per_m_k": {"1": 0.675, "2": 0.717, "3": 0.701, "4": 0.773, "5": 0.717, "6": 0.654}, "thermal_diffusivity_at_300_k_mm2_per_s": 0.304, "by_temperature_w_per_m_k": {"100 K": 0.351, "150 K": 0.479, "200 K": 0.578, "250 K": 0.652, "300 K": 0.706, "400 K": 0.776, "500 K": 0.817, "600 K": 0.842}, "notes_on_the_results": {"cautions": ["In cells 1 and 4, some interpolated modes away from Γ are imaginary, and are left out."]}}, "minimum_thermal_conductivity": {"method": "Cahill and Pohl's formula, for comparison, with the speeds of sound from Voigt's averages of VASP's r²SCAN+rVV10 elastic constants. For those a learned potential proposed how the ions follow a strain.", "known_error": "For about 75 oxides and nitrides, the value at 300 K was a median 1.0 times the measured one, and 0.7 to 1.6 for eight in ten. Such cells' Young's moduli average about a fifth under the measured ones, so the speeds are probably a tenth low.", "longitudinal_and_transverse_speeds_km_per_s": [4.61, 2.49], "at_300_k_w_per_m_k": 0.89, "at_high_temperature_w_per_m_k": 0.98}, "thermodynamics": {"method": "Our harmonic sums over the same r²SCAN+rVV10 modes of our DFT code, at constant volume.", "known_error": "They weren't checked against measurements. They leave out anharmonicity, expansion, the glass transition and the configurational entropy.", "heat_capacity_j_per_g_k": {"100 K": 0.128, "150 K": 0.191, "200 K": 0.242, "250 K": 0.281, "300 K": 0.311, "400 K": 0.352, "500 K": 0.376, "600 K": 0.391}, "vibrational_entropy_at_300_k_j_per_k_and_mole_of_atoms": 18.9, "zero_point_energy_mev_per_atom": 75.9}, "vibrations": {"method": "Our sums over the same harmonic r²SCAN+rVV10 modes and Allen–Feldman diffusivities of our DFT code, with the cells pooled. A participation ratio is 1 where all atoms share a mode's energy equally.", "known_error": "They weren't checked against measurements. In four cells of various glasses, VASP's wavenumbers agreed within about 5 cm⁻¹ (root mean square). So small a cell describes the lowest band poorly, and overstates a localised mode's participation ratio.", "columns": ["per cent of the modes", "their mean diffusivity in mm²/s", "per cent of the conductivity at 300 K", "their mean participation ratio at Γ", "per cent of the infrared intensity at Γ, by the Born charges of every cell"], "by_wavenumber_per_cm": {"0 to 100": [9.3, 0.526, 22.2, 0.21, 0.6], "100 to 200": [17.5, 0.333, 25.5, 0.3, 3.8], "200 to 300": [14.3, 0.249, 14.5, 0.35, 10.8], "300 to 400": [12.5, 0.256, 11.7, 0.34, 17.1], "400 to 500": [13.0, 0.259, 10.7, 0.31, 19.1], "500 to 600": [11.2, 0.258, 7.7, 0.29, 14.5], "600 to 700": [6.9, 0.284, 4.3, 0.23, 8.9], "700 to 800": [5.6, 0.219, 2.1, 0.16, 5.7], "800 to 900": [3.9, 0.111, 0.6, 0.09, 5.8], "900 to 1000": [2.9, 0.122, 0.4, 0.08, 6.2], "1000 to 1100": [2.3, 0.14, 0.2, 0.07, 5.7], "1100 to 1200": [0.5, 0.104, 0.0, 0.04, 1.6], "1200 to 1300": [0.1, 0.021, 0.0, 0.02, 0.2]}}, "dielectric_response": {"method": "Perturbation theory in r²SCAN+rVV10 by our DFT code, on a shifted 2×2×2 mesh, with the ions' part from the harmonic modes at Γ. One soft mode can dominate that part in a cell, so these are medians over every cell.", "known_error": "These weren't themselves checked against measurements. In 356 oxide cells both constants were a median 2% above those of a method in VASP, whose static constant erred by about 25% against measured oxides. That one was 1.6 to 1.8 times too high for five of nine films with much La or Zr, and only 0.4 to 0.6 of the four highest measured constants, those of Nb₂O₅, SrTa₂O₆, LaLuO₃ and a bismuth borate.", "electronic_dielectric_constant": 3.75, "static_dielectric_constant": 13.9, "mean_born_charges_e": {"Al": 2.98, "Hf": 4.8, "O": -2.25, "Si": 3.54}}, "run_times": ["r²SCAN+rVV10 relaxation, perturbation theory with a field and Allen–Feldman sums in our DFT code, 6 runs (98 to 103 atoms): 687 to 1,018 s each on 16 vCPUs (AMD EPYC)."]}